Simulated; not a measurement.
{"formula": "AlVO3", "space_group": "P1", "property": "magnetic ordering temperature, exchange couplings and magnons", "method": {"name": "r²SCAN linear response, with a classical Monte Carlo", "program": "The DFT code and UppASD 6.0.2"}, "notes": ["These values belong to the calculated collinear order, which may well not be the real one, and another order would have others.", "The spins are turned slightly, with all the electrons free to relax, and the energy is mapped on E = −Σ J e·e over pairs of unit vectors, so a positive J favours parallel spins.", "The response leaves out the U with which the crystal was relaxed.", "The model leaves out anisotropy, which can hold a collinear order against a small gain.", "The Curie–Weiss temperature is much rougher than an ordering temperature, and can have the wrong sign where couplings compete.", "A coupling's neighbours are the number of such pairs that an atom of its first site has, on average.", "An element's sites are numbered as they come in the structure.", "The remaining notes are on the crystal's structure and ground state.", "In our tests on oxides, the gap in r²SCAN with a U missed measured ones by 0.5 eV on average, and was about as often too wide as too narrow.", "r²SCAN+U can choose the wrong magnetic order, or give one to a crystal that really has none.", "With a U, an order of the d orbitals can distort a crystal far more than it really does."], "caution": "Some of these results are doubtful; see the notes after them.", "structure": {"cell": {"a": 5.764, "b": 5.775, "c": 12.982, "alpha": 77.66, "beta": 77.26, "gamma": 89.91}, "sites": [["Al", "1a", 0, 0, 0], ["Al", "1a", 0.0004, 0.4834, 0.0004], ["Al", "1a", 0.125, 0.8555, 0.7513], ["Al", "1a", 0.3285, 0.3252, 0.3381], ["Al", "1a", 0.5353, 0.7752, 0.9295], ["Al", "1a", 0.6593, 0.651, 0.6769], ["Al", "1a", 0.7822, 0.5263, 0.4304], ["Al", "1a", 0.8762, 0.1272, 0.2436], ["V", "1a", 0.0029, 0.9886, 0.5037], ["V", "1a", 0.169, 0.6583, 0.1738], ["V", "1a", 0.3291, 0.8266, 0.3367], ["V", "1a", 0.3325, 0.3213, 0.8386], ["V", "1a", 0.4898, 0.9908, 0.5019], ["V", "1a", 0.6558, 0.6595, 0.1731], ["V", "1a", 0.6642, 0.1604, 0.6776], ["V", "1a", 0.8296, 0.3193, 0.8386], ["O", "1a", 0.0761, 0.0609, 0.8403], ["O", "1a", 0.0771, 0.5603, 0.3435], ["O", "1a", 0.0795, 0.5735, 0.844], ["O", "1a", 0.0884, 0.0852, 0.3306], ["O", "1a", 0.2118, 0.2443, 0.9925], ["O", "1a", 0.226, 0.739, 0.0054], ["O", "1a", 0.2496, 0.7727, 0.4927], ["O", "1a", 0.2551, 0.2198, 0.4839], ["O", "1a", 0.4032, 0.4299, 0.1921], ["O", "1a", 0.4112, 0.8781, 0.1801], ["O", "1a", 0.4274, 0.8948, 0.6714], ["O", "1a", 0.4387, 0.4174, 0.686], ["O", "1a", 0.5694, 0.5671, 0.3439], ["O", "1a", 0.5756, 0.0649, 0.8419], ["O", "1a", 0.5817, 0.0918, 0.3311], ["O", "1a", 0.5849, 0.5809, 0.8376], ["O", "1a", 0.7394, 0.7394, 0.5154], ["O", "1a", 0.741, 0.2305, 0.511], ["O", "1a", 0.7685, 0.7398, 0.0057], ["O", "1a", 0.793, 0.2477, 0.9907], ["O", "1a", 0.8714, 0.4094, 0.6844], ["O", "1a", 0.9045, 0.8871, 0.671], ["O", "1a", 0.92, 0.4219, 0.1586], ["O", "1a", 0.9197, 0.9107, 0.1596]], "relaxed_in": "r²SCAN+U (U = 1 eV on V)", "starting_structure": "a calculated one from the Materials Project"}, "values": {"curie_temperature_K": null, "mean_field_temperature_K": null, "curie_weiss_temperature_K": -78, "model_keeps_the_order": false, "magnon_bandwidth_meV": null, "mean_spins_with_what_they_induce_μB": {"V7": 2.04, "V3": 1.92, "V6": 1.95, "V2": 1.9, "V5": 1.9, "V1": 1.91, "V4": 1.82, "V8": 1.76}, "chief_couplings": [{"pair": "V7–V8", "distance_Å": 2.8, "neighbours": 1, "spins": "parallel", "J_meV": 54.9}, {"pair": "V5–V1", "distance_Å": 2.8, "neighbours": 1, "spins": "opposed", "J_meV": 4.3}, {"pair": "V6–V2", "distance_Å": 2.8, "neighbours": 1, "spins": "opposed", "J_meV": -1.3}, {"pair": "V7–V4", "distance_Å": 2.82, "neighbours": 1, "spins": "opposed", "J_meV": 7.0}, {"pair": "V3–V2", "distance_Å": 2.83, "neighbours": 1, "spins": "opposed", "J_meV": -36.3}, {"pair": "V3–V6", "distance_Å": 2.84, "neighbours": 1, "spins": "parallel", "J_meV": 20.1}, {"pair": "V3–V5", "distance_Å": 2.85, "neighbours": 1, "spins": "opposed", "J_meV": -28.2}, {"pair": "V4–V8", "distance_Å": 2.87, "neighbours": 1, "spins": "opposed", "J_meV": -59.3}, {"pair": "V4–V8", "distance_Å": 2.9, "neighbours": 1, "spins": "opposed", "J_meV": -42.7}, {"pair": "V7–V1", "distance_Å": 2.98, "neighbours": 1, "spins": "opposed", "J_meV": -24.5}, {"pair": "V6–V6", "distance_Å": 5.77, "neighbours": 2, "spins": "parallel", "J_meV": 3.1}, {"pair": "V6–V6", "distance_Å": 5.77, "neighbours": 2, "spins": "parallel", "J_meV": 1.2}, {"pair": "V6–V4", "distance_Å": 5.84, "neighbours": 1, "spins": "parallel", "J_meV": -0.49}, {"pair": "V6–V4", "distance_Å": 5.84, "neighbours": 1, "spins": "parallel", "J_meV": -0.04}, {"pair": "V3–V1", "distance_Å": 2.86, "neighbours": 1, "spins": "parallel", "J_meV": 17.2}]}, "ground_state": {"method": "r²SCAN+U", "program": "dft", "energy_above_hull_meV_per_atom": 92, "magnetic_order": "ferrimagnetic", "kind_of_order_is_decided_in_this_method": false}, "notes_on_the_results": {"notes": ["In this calculation it is an insulator, with a gap of 0.16 eV. That is judged on a k-mesh, between whose points so narrow a gap may close. Its k-mesh is coarser than usual, since the response on the usual one is too large for what a run is given here, so the couplings are less well converged.", "All of one atom's couplings add up to: V7 +75.6, V3 +101, V6 +14.1, V2 +40.1, V5 +29.1, V1 +32.5, V4 +97.4, V8 +159 meV. In such a sum each counts as positive where it favours this order. The model fades them out between 7 and 14 Å, and each sum is of the faded ones, though the chief couplings are given whole. In the model, parallel spins lie 46 meV per spin above this order, with the structure held.", "Cooled in UppASD, the model ends in a spiral or canted state, 1.1 meV per spin below this order. That gain is 3.2% of the cooled state's energy. In that state the V3–V6 pairs at 2.84 Å that are parallel in this order have a mean cosine of +0.77, and the V6–V1 pairs at 5.70 Å that are parallel in this order have a mean cosine of +0.27.", "In a classical Monte Carlo (UppASD) the cooled state orders at 57 K, against 465 K in mean field. Since that state isn't the collinear order that was calculated, neither of its temperatures is given as a value. Its couplings of over a twentieth of the strongest join the spins only into chains. The Monte Carlo's figure then rests on what little holds the order together, and on the shape of the sample that was simulated, so it isn't given as a value. Whether and where the real crystal orders would also depend on quantum fluctuations and on the anisotropy, which is left out.", "The response is on a k-mesh of 147 points, with a smearing of 0.1 eV. The DFT code warned that this smearing is too wide for a gap on that mesh, so the couplings may be far from those at 0 K.", "With the same couplings, quantum spins that all had one S would have mean-field and Curie–Weiss temperatures (S + 1)/S times as large as these classical ones. But the model's moments differ in size, and if the real spins do too, no such factor holds.", "The remaining notes are on the crystal's structure and ground state.", "The crystal's structure is within 0.1 Å of space group Cm.", "The crystal's relaxation began in space group Cm with 40 atoms in the primitive cell, and didn't keep that symmetry.", "Another structure of this formula, one from the Materials Project in space group R-3, lies 68 meV per atom below the crystal.", "The magnetic order is undecided, since the lowest states are too close to rank with confidence. Its opposed V moments are equal, as in an antiferromagnet, and it counts as ferrimagnetic only because no symmetry relates their sites.", "The gap depends on the order: in r²SCAN+U and on the same k-points, another state, with a net moment of 0.5 μB per formula unit, has a gap that is 0.06 eV wider."]}, "run_times": {"this_property": ["r²SCAN single point (40 atoms, 50 k-points, spin-polarised, light settings): 57 s on 16 vCPUs (AMD EPYC).", "r²SCAN single point with exchange couplings (40 atoms, 147 k-points, spin-polarised): 35 min on 60 vCPUs (Intel Xeon).", "UppASD, classical Heisenberg Monte Carlo temperature scan with the model's ground state (8 spins and 874 couplings per cell, supercells of some thousands of spins): 7.7 min on 2 vCPUs (AMD EPYC).", "Together these used 36 vCPU-hours."]}}